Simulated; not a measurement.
{"formula": "TlSbS2", "space_group": "P-1", "property": "relaxed structure and ground state", "method": {"name": "PBE0", "program": "dft", "in_general": "The crystal is relaxed with density functional theory in a plane-wave PAW code, using PBE0, a hybrid functional with a quarter of exact exchange, with spin. DFT starts from a learned potential's guess (PET-MAD or PET-OMat) where that lies near the starting structure, and from the starting structure too where the guess goes far. A few collinear magnetic orders are tried wherever a moment survives, and the relaxation keeps the starting symmetry unless such an order lowers it. All this is at 0 K, for perfectly ordered crystals, without zero-point energy, spin–orbit coupling, a Hubbard U or long-range dispersion forces. Here r²SCAN relaxes each crystal first and searches its magnetic orders. PBE0 then relaxes it again on a coarser k-mesh, and its energy is corrected to the usual mesh by the change that r²SCAN shows between the two. In HSE06, where we tested it, that leaves an error of about 2 meV per atom in an insulator, and up to 20 in a metal. Where both functionals give a crystal no moments and a gap of over 0.15 eV, and r²SCAN shows that the coarser mesh displaces its structure, that is corrected in the same way.", "caveats": ["Spin–orbit coupling, which is left out, may narrow this gap. In our tests on 202 insulators with thallium, pooled over methods from PBE and r²SCAN to hybrids and G₀W₀, it took 0.15 eV off the gap in the median, and up to 1.0."]}, "values": {"volume_Å3_per_atom": 28.7, "density_g_per_cm3": 5.64, "formation_energy_eV_per_atom": -0.377, "band_gap_eV": 2.81, "least_direct_gap_eV": 2.86, "magnetic_order": "none"}, "structure": {"cell": {"a": 6.296, "b": 6.608, "c": 11.883, "alpha": 101.38, "beta": 97.47, "gamma": 105.1}, "sites": [["Tl", "2i", 0.0675, 0.3043, 0.1677], ["Tl", "2i", 0.3987, 0.722, 0.5837], ["Sb", "2i", 0.104, 0.2017, 0.6611], ["Sb", "2i", 0.4668, 0.7964, 0.0929], ["S", "2i", 0.0841, 0.1787, 0.4047], ["S", "2i", 0.1417, 0.2041, 0.8809], ["S", "2i", 0.4851, 0.8193, 0.8648], ["S", "2i", 0.5041, 0.7937, 0.3241]], "relaxed_in": "PBE0", "starting_structure": "a measured one from the Crystallography Open Database", "before_relaxation": {"space_group": "P-1", "cell": {"a": 6.123, "b": 6.293, "c": 11.838, "alpha": 101.34, "beta": 98.39, "gamma": 103.21}, "sites": [["Tl", "2i", 0.0616, 0.3084, 0.1619], ["Tl", "2i", 0.3944, 0.7154, 0.582], ["Sb", "2i", 0.0961, 0.2163, 0.6583], ["Sb", "2i", 0.4641, 0.7844, 0.093], ["S", "2i", 0.088, 0.18, 0.4044], ["S", "2i", 0.132, 0.221, 0.8806], ["S", "2i", 0.485, 0.811, 0.8603], ["S", "2i", 0.499, 0.778, 0.3231]]}}, "measured": ["Measured at an unlisted temperature: a = 6.123 Å, b = 6.293 Å, c = 11.838 Å, α = 101.34°, β = 98.39° and γ = 103.21° (Rey et al., Acta Crystallographica C, 1983; COD 9007704). The relaxed volume is 7.7% larger. In the measured cell, the relaxed fractional coordinates put every atom within 0.14 Å of its measured place."], "notes_on_the_results": {"notes": ["Relaxed TlSbS₂: space group P-1, 16 atoms in the primitive cell, 28.70 Å³ per atom, 5.64 g/cm³", "Neighbours: Tl1 has 6 S at 3.09 to 3.62 Å [1 more S at 3.92 Å]. Tl2 has 5 S at 3.04 to 3.34 Å [1 more S at 3.68 Å]. Sb1 has 4 S (3 at 2.40 to 2.59 and 1 at 3.00 Å) [SbS₄, with angles of 84 to 176°]. Sb2 has 4 S at 2.42 to 2.76 Å [SbS₄, all to one side, with angles of 85 to 173°]. S1 and S3 have 2 Sb (1 at 2.40 to 2.42 and 1 at 2.76 to 3.00 Å) and 3 Tl at 3.09 to 3.31 Å. S2 has 2 Sb at 2.45 and 2.59 Å (95° apart) and 2 Tl at 3.18 and 3.46 Å. S4 has 2 Sb at 2.44 and 2.73 Å (91° apart) and 3 Tl (1 at 3.04, 1 at 3.34 and 1 at 3.62 Å). The shortest Sb–Sb distance is 3.71 Å, Tl–Sb 3.80 Å and Tl–Tl 3.81 Å.", "The strongest bonds, judged by their lengths, form layers, and the shortest contact between those is Tl–S at 3.62 Å.", "DFT ends in this structure both from the starting structure and from a learned potential's guess.", "Formation energy: −0.377 eV per atom, from hcp Tl (space group P6_3/mmc), rhombohedral Sb (space group R-3m) and orthorhombic S₈ (space group Fddd).", "Magnetism: no moments.", "r²SCAN had relaxed the crystal to 27.96 Å³ per atom.", "Band gap (PBE0): 2.81 eV, indirect, from a point near k = (−0.42, 0.13, 0.17) to a point near k = (0.42, −0.37, 0.26). At their nearest, the two edges' k-points lie 0.29 Å⁻¹ apart. The least direct gap is 2.86 eV, at a point near k = (−0.42, 0.13, 0.17). Spin–orbit coupling, which is left out, may narrow this gap. In our tests on 202 insulators with thallium, pooled over methods from PBE and r²SCAN to hybrids and G₀W₀, it took 0.15 eV off the gap in the median, and up to 1.0. On this structure r²SCAN's gap is 1.81 eV, and its least direct gap is 1.85 eV. Here k is in the reciprocal axes of the conventional cell."]}, "run_times": {"this_calculation": ["r²SCAN single point, 3 runs (16 atoms): from 10 s to 17 s (both of those: 24 k-points, spin-polarised) on 16 vCPUs, summing to 42 s.", "r²SCAN single point (16 atoms, 18 k-points): 12 s on 4 vCPUs (Intel Xeon).", "r²SCAN relaxation, 4 runs (16 atoms): from 19 s (18 k-points, 6 steps) to 42 s (24 k-points, 14 steps) on 16 vCPUs, summing to 2.0 min.", "PBE0 relaxation (16 atoms, 18 k-points, 19 steps): 28 min on 16 vCPUs (Intel Xeon).", "r²SCAN single point with band energies, 3 runs (16 atoms, 24 k-points): from 10 s (bands at 60 k-points) to 24 s (bands at 113 k-points) on 16 vCPUs (AMD EPYC), summing to 45 s.", "PBE0 single point with band energies (16 atoms, 24 k-points, bands at 5 k-points): 79 s on 32 vCPUs (AMD EPYC).", "Together these used 9.1 vCPU-hours."]}}